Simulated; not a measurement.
{"formula": "Ba2SrPbSe4", "space_group": "P2/m", "property": "spin–orbit splittings at the band edges", "method": {"name": "r²SCAN with spin–orbit coupling", "program": "dft", "known_error": "In our tests on 11 semiconductors with no atom heavier than tellurium, r²SCAN's split-off energies were typically 5% under the measured ones (in Carrier and Wei, arXiv:cond-mat/0403409), while its gaps are usually too narrow, and its spin splittings have had only one test against measurement (Sakano et al., arXiv:1205.3005)."}, "notes": ["The bands, and so the gap, were made self-consistent with spin–orbit coupling, with no atom moved.", "The crystal has an inversion, which with time reversal keeps every level twofold, so no band's spins are split.", "The ground state's gap with the coupling is from another run, whose band edges were sought in another way.", "Coordinates of k are in the reciprocal axes of the conventional cell.", "The remaining notes are on the crystal's structure and ground state.", "The gap in r²SCAN+rVV10 is typically 20 to 30% too narrow, by our tests.", "With spin–orbit coupling a gap in r²SCAN+rVV10 is usually too narrow, so it needn't be nearer the real one than the gap without."], "structure": {"cell": {"a": 7.825, "b": 4.528, "c": 7.853, "beta": 109.47}, "sites": [["Ba", "1a", 0, 0, 0], ["Ba", "1f", 0, 0.5, 0.5], ["Sr", "1e", 0.5, 0.5, 0], ["Pb", "1g", 0.5, 0, 0.5], ["Se", "2m", 0.264, 0, 0.7549], ["Se", "2n", 0.2637, 0.5, 0.2542]], "relaxed_in": "r²SCAN+rVV10", "starting_structure": "a calculated one from the Alexandria database"}, "values": {"r²SCAN_gap_without_the_coupling_eV": 2.46, "r²SCAN_gap_with_the_coupling_eV": 2.21, "valence_top_at": "zone-boundary point k = (0, 0, 0.5)", "conduction_bottom_at": "zone-boundary point k = (0.5, 0, 0)", "valence_spin_splitting_meV": 0, "valence_spin_splitting_coefficient_α_eV_Å": 0, "conduction_spin_splitting_meV": 0, "conduction_spin_splitting_coefficient_α_eV_Å": 0}, "ground_state": {"method": "r²SCAN+rVV10", "program": "dft", "energy_above_hull_meV_per_atom": 18, "magnetic_order": "none"}, "notes_on_the_results": {"notes": ["Without the coupling, neither edge is a threefold level that lies clear of the other bands, so no split-off energy is given."]}, "run_times": {"this_property": ["r²SCAN single point, 2 runs (8 atoms): 9 s (32 k-points) and 22 s (128 k-points) on 4 vCPUs (Intel Xeon).", "r²SCAN single point with band energies, 2 runs (8 atoms, 32 k-points): 17 s (bands at 43 k-points) and 24 s (bands at 94 k-points) on 4 vCPUs (Intel Xeon).", "r²SCAN+SOC single point with band energies (8 atoms, 32 k-points, with a search for the band edges over many further k-points): 19 s on 16 vCPUs (Intel Xeon).", "Together these used 9.9 vCPU-minutes."]}}